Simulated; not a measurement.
{"formula": "Zr7PS12", "space_group": "R-3", "property": "plasma frequency and Fermi velocity", "method": {"name": "r²SCAN", "program": "The DFT code and BoltzTraP2 26.3.1", "known_error": "In our tests on 28 metals, its plasma frequencies missed the measured ones by 13% in the median and were mostly too high, most of all in the magnets Fe and FeSn, at 1.7 and 2.6 times the measured."}, "notes": ["BoltzTraP2 interpolated the bands from 226 irreducible k-points. The sums over the Fermi surface are at 300 K, without spin–orbit coupling. The plasma frequency is Drude's, unscreened. All electrons are taken to have one mean free path λ, which isn't calculated. Correlations that make electrons heavier are left out."], "values": {"plasma_frequency_eV": 1.65, "rms_fermi_velocity_1e5_m_per_s": 2.88, "resistivity_times_mean_free_path_1e-16_ohm_m2": 55.0, "lowest_plasma_frequency_eV": 1.53, "highest_plasma_frequency_eV": 1.7, "resistivity_times_mean_free_path_along_best_axis_1e-16_ohm_m2": 51.6, "resistivity_times_mean_free_path_along_worst_axis_1e-16_ohm_m2": 63.3}, "structure": {"cell": {"a": 13.298, "c": 8.991}, "sites": [["Zr", "3a", 0, 0, 0], ["Zr", "18f", 0.0506, 0.1854, 0.3269], ["P", "3b", 0, 0, 0.5], ["S", "18f", 0.0275, 0.5864, 0.1629], ["S", "18f", 0.0477, 0.1729, 0.83]], "relaxed_in": "r²SCAN", "starting_structure": "a calculated one from the Alexandria database"}, "ground_state": {"method": "r²SCAN", "program": "dft", "energy_above_hull_meV_per_atom": 66, "magnetic_order": "none"}, "notes_on_the_results": {"notes": ["The plasma frequency is 1.70 eV in the ab plane and 1.53 along c, with a root mean square of 1.65. On their own k-mesh, these sums have 0.29 states per eV and atom at the Fermi level.", "The resistivity times λ is 51.6 × 10⁻¹⁶ Ω m² in the ab plane and 63.3 along c, with a harmonic mean of 55.0.", "The remaining notes are on the crystal's structure and ground state.", "The ground state's Fermi level lies about 0.3 eV above a gap of about 0.9 eV, with 1 electron between them for every 20 atoms."]}, "run_times": {"this_property": ["r²SCAN single point with band energies, 5 runs (20 atoms, 5×5×5 k-mesh): from 11 s (bands at 90 k-points) to 39 s (bands at 226 k-points) on 16 vCPUs, summing to 2.0 min.", "BoltzTraP2, band interpolation and Boltzmann transport, 3 runs (20 atoms, 3 bands): from 2 s (34 irreducible k-points) to 2 s (226 irreducible k-points) on 4 vCPUs (AMD EPYC), summing to 6 s.", "Together these used 32 vCPU-minutes."]}}